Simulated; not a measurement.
{"formula": "SrB4S7", "space_group": "Pmn2_1", "property": "effective masses", "method": {"name": "r²SCAN without spin–orbit coupling or phonons, as the bare bands' conductivity masses, averaged over each edge's carriers at 300 K", "program": "The DFT code and BoltzTraP2 26.3.1", "known_error": "In our tests against HSE06 with spin–orbit coupling, r²SCAN's mean masses were 8% off for the electrons of 12 semiconductors and 13% off for the holes of nine, which were mostly too light."}, "notes": ["A carrier's mass is the harmonic mean over directions.", "The distance to the next band is the least at one k-point, among the states within 0.1 eV of the edge.", "Coordinates of k are in the reciprocal axes of the conventional cell.", "The remaining notes are on the crystal's structure and ground state.", "The gap in r²SCAN is typically 20 to 30% too narrow, by our tests."], "caution": "Some of these results are doubtful; see the notes after them.", "structure": {"cell": {"a": 13.227, "b": 5.511, "c": 5.321}, "sites": [["Sr", "2a", 0, 0.1918, 0], ["B", "4b", 0.1232, 0.6716, 0.4073], ["B", "4b", 0.248, 0.1755, 0.4263], ["S", "2a", 0, 0.8172, 0.5263], ["S", "4b", 0.1252, 0.337, 0.5013], ["S", "4b", 0.1259, 0.7137, 0.0487], ["S", "4b", 0.2392, 0.8418, 0.549]], "relaxed_in": "r²SCAN", "starting_structure": "a calculated one from the Alexandria database"}, "values": {"electron_mass_mₑ": 0.69, "electron_masses_by_direction_mₑ": {"along a": 0.32, "along c": 0.91, "along b": 6.6}, "electron_density_of_states_mass_mₑ": 1.3, "effective_density_of_conduction_states_at_300_K_per_cm3": 3.9e+19, "conduction_bottom_at": "Γ", "distance_to_the_next_conduction_band_eV": 0.13, "hole_mass_mₑ": 2.2, "hole_masses_by_direction_mₑ": {"along c": 1.5, "along b": 2.6, "along a": 3.6}, "hole_density_of_states_mass_mₑ": 5.4, "effective_density_of_valence_states_at_300_K_per_cm3": 3.2e+20, "valence_top_at": "near k = (0.33, 0, 0.43)", "distance_to_the_next_valence_band_eV": 0.0}, "ground_state": {"method": "r²SCAN", "program": "dft", "energy_above_hull_meV_per_atom": 15, "magnetic_order": "none"}, "notes_on_the_results": {"notes": ["HSE06 puts the valence top at Γ, so the holes' masses may differ from these."]}, "run_times": {"this_property": ["r²SCAN single point with band energies, 6 runs (24 atoms, 24 k-points): from 14 s (bands at 38 k-points) to 72 s (bands at 320 k-points) on 16 vCPUs (AMD EPYC), summing to 4.8 min.", "r²SCAN single point with band energies (24 atoms, 24 k-points, bands at 2 k-points): 16 s on 4 vCPUs (AMD EPYC).", "BoltzTraP2, band interpolation and Boltzmann transport (24 atoms, 9 bands, 703 irreducible k-points): 16 s on 4 vCPUs (AMD EPYC).", "Together these used 79 vCPU-minutes."]}}